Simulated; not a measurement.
{"formula": "Rb3Fe2H9", "space_group": "P6_3/mmc", "property": "electric field gradients and quadrupole couplings", "method": {"name": "r²SCAN", "program": "dft", "known_error": "In our tests on 74 crystals, none a known magnet or with a U, 83 quadrupole couplings lay typically 10% from the measured ones, but small ones can be far off, and in four salts with nearly degenerate d orbitals Fe's Mössbauer splittings were mostly 1.6 to 3 times too large."}, "notes": ["The gradients are for atoms at rest. Vzz is the tensor's principal value of largest size. A coupling is the size of eQVzz/h, for the isotope's tabulated quadrupole moment Q (Stone, IAEA, INDC(NDS)-0833, 2021). A site's number counts its element's sites in the structure's order.", "Our tests had no ²H.", "The remaining notes are on the crystal's structure and ground state.", "r²SCAN can choose the wrong magnetic order, or give one to a crystal that really has none."], "caution": "Some of these results are doubtful; see the notes after them.", "values": {"sites": {"Rb1": {"Vzz_1e21_V_per_m2": 5.05, "asymmetry": 0.11, "Vzz_axis": "along c", "isotope": "87Rb", "quadrupole_coupling_size_MHz": 16.3, "highest_NQR_line_MHz": 8.16}, "Rb2": {"Vzz_1e21_V_per_m2": -0.4, "asymmetry": 0.35, "Vzz_axis": "towards a neighbouring H", "isotope": "87Rb", "quadrupole_coupling_size_MHz": 1.28, "highest_NQR_line_MHz": 0.654}, "Fe": {"Vzz_1e21_V_per_m2": 5.04, "asymmetry": 0.84}, "H1": {"Vzz_1e21_V_per_m2": -0.65, "asymmetry": 0.52, "isotope": "2H", "quadrupole_coupling_size_MHz": 0.045, "highest_NQR_line_MHz": 0.039}, "H2": {"Vzz_1e21_V_per_m2": 1.05, "asymmetry": 0.11, "isotope": "2H", "quadrupole_coupling_size_MHz": 0.072, "highest_NQR_line_MHz": 0.056}}}, "structure": {"cell": {"a": 5.94, "c": 13.989}, "sites": [["Rb", "2b", 0, 0, 0.25], ["Rb", "4f", "1/3", "2/3", 0.0835], ["Fe", "4f", "1/3", "2/3", 0.6738], ["H", "6h", 0.5379, 0.0758, 0.25], ["H", "12k", 0.2123, 0.4246, 0.607]], "relaxed_in": "r²SCAN", "starting_structure": "a guess, made by putting other elements into another crystal's structure, and relaxing or resizing it with learned potentials"}, "ground_state": {"method": "r²SCAN", "program": "dft", "energy_above_hull_meV_per_atom": 0, "magnetic_order": "antiferromagnetic", "kind_of_order_is_decided_in_this_method": false}, "notes_on_the_results": {"notes": ["The gradients are those of the magnetic state, whose order, uneven filling of the orbitals or slight distortion can give a site a gradient or an asymmetry that the structure's symmetry forbids. Where it makes a site's atoms differ, the largest is given. Vzz runs from +1.01 to +1.05 at H2. An NQR line leaves out the hyperfine field of that order, which would split it.", "Where the asymmetry is near 1, Vzz's sign and axis say little.", "The remaining notes are on the crystal's structure and ground state.", "The magnetic order is undecided, since the lowest states are too close to rank with confidence.", "In its magnetic order, a distortion shifts atoms by up to 0.06 Å, which is averaged out in the structure that is given.", "Without a U, the gap in r²SCAN of a compound with moments on an open d shell can be several times too narrow."]}, "run_times": {"this_property": ["r²SCAN single point with electric field gradients (56 atoms, 48 k-points, spin-polarised): 1.8 min on 16 vCPUs (Intel Xeon)."]}}